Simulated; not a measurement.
{"guest": "Zr", "face": "tetragonal WSi₂(112)", "about": "Zr in place of W, from the face inwards. That bears on whether it gathers at the face of a growing film of WSi2, or is buried in it. The face was cut from the crystal with a = 3.23, c = 7.86 Å, with Si outermost. Its outer atoms shift off their symmetric places, in patterns that lie within 0.02 eV a cell of one another.", "method": "Plane-wave PAW DFT in VASP 6.6.1, with its usual datasets at 450 eV. rev-vdW-DF2 made the structures, from the proposals of the learned potential PET-MAD. RPBE, BEEF-vdW and r²SCAN+rVV10 are single points on those, with all lengths scaled to each one's own lattice. The face is an ideal one, in a small cell with no other defect, and energies are electronic unless they say otherwise. The slab is W20Si48, 10.4 Å thick with its lowest 20 atoms held, in a cell of 0.83 nm² by 24 Å. Its k-mesh is 3×2 shifted for structures and 4×4 shifted for energies, which are extrapolated from a Gaussian smearing of 0.2 eV, and have a dipole correction. The slab's runs have no spin, and each state was tested for a magnet from one start in rev-vdW-DF2. Against rev-vdW-DF2's, lengths are +0.5% in RPBE, +0.0% in BEEF-vdW, -0.6% in r²SCAN+rVV10. The guest is counted from solid Zr, and the atom that it replaces from solid W, which needn't be in equilibrium with this compound.", "search": "One W atom was replaced in each of 3 of its planes. At each site, PET-MAD relaxed 32 starts up to 1.5 Å off the site, and DFT the lowest one or two that stayed within 2.4 Å of it and left the other atoms on theirs. Any structure in which whole planes of the film had slid was set aside, even if lower, since these values are for the unfaulted film. The guest may be lower between the atoms, on top of the face, or where a neighbour has filled the site, none of which is sought here, and nor is any barrier.", "known_errors": ["Our check against measurements, mostly quoted ones, had only lone atoms in pure metals, with no halogen and only two on a lattice site. It added the interstitials' zero-point energies. For the deepest H's energy against the enthalpy of solution in the bulk, in 14 cases (H), rev-vdW-DF2 was off by a mean 0.11 eV (24% of their mean size), and by 21% in the changes between them, which met our mark. The first figure is 42% in RPBE, 52% in BEEF-vdW and 23% in r²SCAN+rVV10. For the face's state against the deepest, beside the enthalpy of segregation, in 15 cases (C, S, Si and H), rev-vdW-DF2 was off by a mean 0.29 eV (23% of their mean size), and by 56% in the changes between them, which missed our mark. The first figure is 25% in RPBE, 25% in BEEF-vdW and 30% in r²SCAN+rVV10. Those on a lattice site were off by 0.70 eV (50%) and 0.75 eV (79%), against measurements that we had marked beforehand as weak.", "In random samples, the differences between a case's states and tops moved by a mean 0.01 eV (1% of their mean size) and at most 0.10 eV, in 174 cases, with two more k-points each way in rev-vdW-DF2. Lone atoms' formation energies then moved by a mean 0.01 eV (1% of their mean size) and at most 0.14 eV, in 171 cases. The Bader charges' grid wasn't tested.", "Our DFT code, a second code with its own datasets, differed on the energies between states and tops by a mean 0.02 eV (1% of their mean size) and at most 0.14 eV, in 122 cases, and in r²SCAN+rVV10 by a mean 0.02 eV (1% of their mean size) and at most 0.15 eV, in 122 cases. It didn't repeat the formation energies.", "On lattice sites, a larger slab moved those differences in rev-vdW-DF2 by a mean 0.11 eV (13% of their mean size) and at most 0.53 eV, in 18 cases, and the formation energies by a mean 0.09 eV (5% of their mean size) and at most 0.59 eV, in 20 cases.", "Between the atoms, a larger slab moved those differences in rev-vdW-DF2 by a mean 0.08 eV (4% of their mean size) and at most 0.37 eV, in 9 cases, and the formation energies by a mean 0.05 eV (4% of their mean size) and at most 0.20 eV, in 9 cases.", "With three times the starts, on the same potential, 1 of 119 states and 1 of 15 tops were new or over 0.05 eV lower."], "sites": [{"site_under_the_outermost_atoms_Å": 1.2, "the_guest_lies": "in the site", "formation_energy_eV": {"rev-vdW-DF2": -0.46, "RPBE": -0.36, "BEEF-vdW": -0.34, "r²SCAN+rVV10": -0.34, "range": "0.12 eV, 32% of their mean size", "signs": "agree"}, "energy_over_that_at_5.1_Å_eV": {"rev-vdW-DF2": -0.74, "RPBE": -0.75, "BEEF-vdW": -0.76, "r²SCAN+rVV10": -0.92, "range": "0.18 eV, 23% of their mean size", "signs": "agree"}, "in_rev-vdW-DF2": {"move_off_the_site_Å": 0.34, "height_over_the_clean_face's_outermost_atoms_Å": -0.87, "nearest_neighbours_Å": {"Si": [2.66, 2.67, 2.67, 2.68, 2.7, 2.71, 2.75, 2.77, 2.85]}, "bader_charge_e": 1.21, "largest_move_of_a_film_atom_Å": 0.31, "it_and_its_neighbours_Å": "Zr 0.00 0.00 -0.87; Si 2.38 -1.12 -0.45; Si -0.07 -2.49 0.08; Si -2.39 -1.12 -0.47; Si -0.11 2.47 0.18; Si 2.29 1.20 -1.64; Si -2.31 1.20 -1.63; Si 0.00 -2.24 -2.48; Si -0.01 2.28 -2.45; Si -0.01 0.02 -3.72"}}, {"site_under_the_outermost_atoms_Å": 3.1, "the_guest_lies": "in the site", "formation_energy_eV": {"rev-vdW-DF2": -0.06, "RPBE": 0.05, "BEEF-vdW": 0.06, "r²SCAN+rVV10": 0.12, "range": "0.18 eV, of values near zero", "signs": "differ"}, "energy_over_that_at_5.1_Å_eV": {"rev-vdW-DF2": -0.34, "RPBE": -0.34, "BEEF-vdW": -0.35, "r²SCAN+rVV10": -0.46, "range": "0.12 eV, 32% of their mean size", "signs": "agree"}, "in_rev-vdW-DF2": {"move_off_the_site_Å": 0.2, "height_over_the_clean_face's_outermost_atoms_Å": -2.94, "nearest_neighbours_Å": {"Si": [2.69, 2.7, 2.7, 2.72, 2.73, 2.74, 2.74, 2.75, 2.82, 2.88], "W": [3.09, 3.11, 3.31, 3.33]}, "bader_charge_e": 1.2, "largest_move_of_a_film_atom_Å": 0.75, "it_and_its_neighbours_Å": "Zr 0.00 0.00 -2.94; Si 2.38 -1.18 -2.49; Si 0.12 -2.40 -1.71; Si -2.30 1.15 -3.76; Si 2.32 1.15 -3.76; Si 0.02 2.30 -4.42; Si -2.43 -1.19 -2.54; Si 0.02 -2.29 -4.44; Si 0.03 2.38 -1.56; Si 0.02 -0.01 -5.75; Si 0.13 0.36 -0.09; W -2.28 1.14 -1.19; W 2.33 1.10 -1.19; W -2.24 -1.13 -5.09; W 2.29 -1.13 -5.09"}}, {"site_under_the_outermost_atoms_Å": 5.1, "the_guest_lies": "in the site", "formation_energy_eV": {"rev-vdW-DF2": 0.28, "RPBE": 0.39, "BEEF-vdW": 0.41, "r²SCAN+rVV10": 0.59, "range": "0.31 eV, 74% of their mean size", "signs": "agree"}, "in_rev-vdW-DF2": {"move_off_the_site_Å": 0.04, "height_over_the_clean_face's_outermost_atoms_Å": -5.07, "nearest_neighbours_Å": {"Si": [2.66, 2.66, 2.68, 2.68, 2.68, 2.68, 2.69, 2.69, 2.69, 2.7], "W": [3.21, 3.21, 3.22, 3.22]}, "bader_charge_e": 1.15, "largest_move_of_a_film_atom_Å": 0.15, "it_and_its_neighbours_Å": "Zr 0.00 0.00 -5.07; Si 0.00 0.01 -7.73; Si 0.00 -0.01 -2.41; Si 0.00 -2.30 -3.70; Si -2.33 1.15 -5.75; Si -2.32 -1.14 -4.37; Si 2.33 -1.14 -4.37; Si 2.33 1.15 -5.75; Si 0.00 2.31 -3.69; Si 0.00 2.31 -6.46; Si 0.00 -2.30 -6.48; W -2.28 1.13 -3.11; W 2.28 1.13 -3.11; W 2.28 -1.13 -7.04; W -2.29 -1.13 -7.04"}}], "run_times": ["rev-vdW-DF2 single points on a crystal at several volumes in VASP, 3 runs (1 to 3 atoms): 289 to 403 s each on 16 vCPUs (AMD EPYC, Intel Xeon).", "RPBE single points on a crystal at several volumes in VASP, 3 runs (1 to 3 atoms): 21 to 76 s each on 16 vCPUs (AMD EPYC, Intel Xeon).", "BEEF-vdW single points on a crystal at several volumes in VASP, 3 runs (1 to 3 atoms): 228 to 552 s each on 16 vCPUs (AMD EPYC, Intel Xeon).", "r²SCAN+rVV10 single points on a crystal at several volumes in VASP, 3 runs (1 to 3 atoms): 94 to 272 s each on 16 vCPUs (AMD EPYC).", "a search with the learned potential PET-MAD, 4 runs (68 atoms): 64 to 112 s each on 16 vCPUs (AMD EPYC).", "rev-vdW-DF2 relaxation of a slab in VASP, with the learned potential PET-MAD choosing the steps, 6 runs (68 atoms): 564 to 1,109 s each on 16 vCPUs (AMD EPYC, Intel Xeon).", "rev-vdW-DF2 single point on a slab in VASP, with Bader's charges by critic2, 4 runs (68 atoms): 421 to 583 s each on 16 vCPUs (AMD EPYC, Intel Xeon).", "RPBE, BEEF-vdW and r²SCAN+rVV10 single points on a slab in VASP, 4 runs (68 atoms): 2,192 to 3,917 s each on 16 vCPUs (AMD EPYC).", "rev-vdW-DF2 test for spin in VASP, 4 runs (68 atoms): 1,015 to 1,301 s each on 16 vCPUs (AMD EPYC, Intel Xeon)."]}